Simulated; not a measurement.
{"formula": "Sr2MgCl6", "space_group": "P2_1/c", "property": "orbital make-up of the electronic states", "method": {"name": "r²SCAN+rVV10, with Löwdin's projections of the states", "program": "our DFT code", "known_error": "In our tests on 61 crystals, our DFT code and VASP agreed within 0.05 eV on a centre and 1 point on a share nine times in ten, but another choice of orbitals often changes a share by 10 to 60% of itself, and typically moves a centre by 0.1 eV, or by 0.3 for an early metal's d and 0.7 for a metal's p."}, "notes": ["Our DFT code projects the states on free atoms' orbitals, made orthogonal by Löwdin's method, and our own script averages over energy, so counts and shares are approximate.", "A shell's centre is the mean energy of the middle 80% of its filled states, over all its element's atoms, and its marks are the means around their 10% and 90% points. Its count includes its share of the bonds, so a formally empty shell has one too.", "Energies are from the valence-band top, and states are counted down to −17 eV. A shell may have gaps between its marks, so its centre is a mean and needn't be a level. Weight in a distant band can pull a mark far out, and the centre too.", "The shares of the highest filled and the lowest empty state are means over any states that are degenerate with them. Those within 0.3 eV can differ, since a flatter band nearby can outweigh that state.", "The empty d shell of Sr is projected on for the shares, and not for the counts.", "The d shell of Sr is wide enough to take in part of the neighbours' states, so its weight in the filled states can be too high.", "The remaining notes are on the crystal's structure and ground state.", "The gap of a halide in r²SCAN+rVV10 is typically 25 to 35% too narrow, by our tests."], "caution": "Some of these results are doubtful; see the notes after them.", "structure": {"cell": {"a": 6.453, "b": 7.515, "c": 11.106, "beta": 123.74}, "sites": [["Sr", "4e", 0.2831, 0.107, 0.745], ["Mg", "2a", 0, 0, 0], ["Cl", "4e", 0.1397, 0.0299, 0.2536], ["Cl", "4e", 0.214, 0.701, 0.056], ["Cl", "4e", 0.3764, 0.1656, 0.0548]], "relaxed_in": "r²SCAN+rVV10", "starting_structure": "a calculated one from the Alexandria database"}, "values": {"filled_shells": {"Cl 3p": {"electrons_per_atom": 5.8, "centre_eV": -1.3, "lower_mark_eV": -2.6, "upper_mark_eV": -0.3}}, "shares_within_0.3_eV_of_the_valence_band_top_percent": {"Cl 3p": 98, "Sr 4d": 1, "the rest": 1}, "shares_within_0.3_eV_of_the_conduction_band_bottom_percent": {"Sr 4d": 7, "Cl 3p": 3, "the rest": 89}, "shares_of_the_highest_filled_state_percent": {"Cl 3p": 99, "Sr 4d": 1, "the rest": 1}, "shares_of_the_lowest_empty_state_percent": {"Sr 4d": 3, "Cl 3p": 1, "the rest": 95}}, "ground_state": {"method": "r²SCAN+rVV10", "program": "our DFT code", "energy_above_hull_meV_per_atom": 2, "magnetic_order": "none"}, "notes_on_the_results": {"notes": ["The rest of the states lies in shells that aren't named, such as most elements' outer s, or in no orbital, as between the atoms. At the conduction-band bottom it is so large that the named shells are a poor description. Most metals' empty p shells aren't projected on, so their neighbours' counts and shares take in part of that weight."]}, "run_times": {"this_property": ["Our DFT code, r²SCAN+rVV10 single point with density of states, 2 runs (18 atoms, 48 k-points, 432-point k-mesh for the density of states): 53 to 78 s each on 16 vCPUs (Intel Xeon).", "Of these, the runs added for the analysis of the shells (methods run: r²SCAN+rVV10) used 14 vCPU-minutes.", "Of these, the runs added for the analysis of the band edges (methods run: r²SCAN+rVV10) used 21 vCPU-minutes.", "A calculation may also rest on runs that weren't added for it."]}}